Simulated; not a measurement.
{"formula": "Sr2Al3Si", "space_group": "Pmm2", "property": "relaxed structure and formation energy", "method": {"name": "r²SCAN", "program": "dft", "known_error": "On alloys and other crystals with few anions or none in our tests, it missed measured formation enthalpies by 0.05 eV per atom and volumes by 1.5% on average. Its competing phases and elements may have used one too. Put on one zero, their energies agreed within 0.13 meV per atom in nine of ten, but about one magnetic run in fifty ended in another state."}, "notes": ["A learned potential took the relaxation's first steps, and DFT finished it. No distortion of lower symmetry was looked for, except any that an order of spins or orbitals brings, so the crystal may be unstable against one.", "The hull is built from a list of measured and predicted phases of these elements, in the same method. Most of those were relaxed by a learned potential and then loosely by DFT, which in a few left the potential's cell as it was.", "The states at the Fermi level are averaged over about 0.1 eV.", "A label such as Sr1 counts that element's sites, in the structure's order.", "The formation energy is relative to fcc Sr (ferromagnetic in r²SCAN, unlike the real metal; the moments lower it by about 8 meV per atom), fcc Al and diamond Si.", "Our list of phases has no other structure of this formula, so none was compared."], "values": {"formation_energy_eV_per_atom": -0.377, "energy_above_hull_meV_per_atom": 13, "cohesive_energy_eV_per_atom": 3.55, "band_gap_eV": 0.0, "states_at_fermi_level_per_eV_per_atom": 0.31, "unenhanced_sommerfeld_coefficient_mJ_per_K2_per_mol_of_atoms": 0.74, "density_g_per_cm3": 2.95, "volume_Å3_per_atom": 26.63, "magnetic_order": "none", "dimensions_of_bonding": 3, "is_polar": true, "nearest_neighbours_Å": {"Al–Si": 2.48, "Al–Al": 2.54, "Sr–Al": 3.45, "Sr–Si": 3.47}, "neighbours": {"Sr1": "8 Al (2 at 3.45, 4 at 3.49 and 2 at 3.50 Å) and 4 Si at 3.47 Å", "Sr2": "2 Si at 3.47 Å and 10 Al (4 at 3.49, 4 at 3.51 and 2 at 3.54 Å)", "Al1": "2 Si at 2.52 Å, 1 Al at 2.57 Å and 6 Sr (2 at 3.45 and 4 at 3.49 Å)", "Al2": "3 Al (2 at 2.54 and 1 at 2.57 Å) and 6 Sr (2 at 3.50 and 4 at 3.51 Å)", "Al3": "1 Si at 2.48 Å, 2 Al at 2.54 Å and 6 Sr (4 at 3.49 and 2 at 3.54 Å)", "Si": "3 Al (1 at 2.48 and 2 at 2.52 Å) and 6 Sr at 3.47 Å"}, "lowest_mixture_of_other_formulas": [{"formula": "Sr3Al2Si2", "space_group": "Immm", "share_of_atoms": 0.583, "formation_energy_eV_per_atom": -0.483, "structure_is_from": "the Materials Project"}, {"formula": "SrAl4", "space_group": "I4/mmm", "share_of_atoms": 0.417, "formation_energy_eV_per_atom": -0.26, "structure_is_from": "the Materials Project"}], "energy_above_that_mixture_meV_per_atom": 13}, "structure": {"cell": {"a": 4.379, "b": 4.814, "c": 7.58}, "sites": [["Sr", "1a", 0, 0, 0], ["Sr", "1c", 0.5, 0, 0.491], ["Al", "1b", 0, 0.5, 0.3261], ["Al", "1b", 0, 0.5, 0.6646], ["Al", "1d", 0.5, 0.5, 0.8336], ["Si", "1d", 0.5, 0.5, 0.1606]], "relaxed_in": "r²SCAN", "before_relaxation": {"source": "a calculated one from the Alexandria database", "space_group": "Pmm2", "cell": {"a": 4.401, "b": 4.775, "c": 7.59}, "sites": [["Sr", "1a", 0, 0, 0], ["Sr", "1c", 0.5, 0, 0.49], ["Al", "1b", 0, 0.5, 0.3254], ["Al", "1b", 0, 0.5, 0.6643], ["Al", "1d", 0.5, 0.5, 0.8334], ["Si", "1d", 0.5, 0.5, 0.1606]]}}, "notes_on_the_results": {"notes": ["The relaxed crystal is itself among the listed phases, one from Alexandria.", "No lower state came from starting with parallel or opposed spins."]}, "run_times": {"relaxation_and_ground_state": ["The learned potential PET-MAD, first guess at the structure, which DFT may not use (6 atoms): 12 s on 4 vCPUs (Intel Xeon).", "r²SCAN single point, 10 runs: from 10 s (6 atoms, 224 k-points, light settings) to 35 s (12 atoms, 112 k-points, spin-polarised, light settings) on 4 vCPUs (AMD EPYC), summing to 3.0 min.", "r²SCAN single point (12 atoms, 96 k-points, spin-polarised, light settings): 9 s on 16 vCPUs (AMD EPYC).", "r²SCAN relaxation (6 atoms, 252 k-points, 5 steps): 28 s on 4 vCPUs (AMD EPYC).", "r²SCAN single point with band energies (6 atoms, 280 k-points, bands at 264 k-points): 9 s on 16 vCPUs (AMD EPYC).", "Together these used 19 vCPU-minutes."]}}